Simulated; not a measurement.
{"formula": "Ni3Mn3Te2O16", "space_group": "Cm", "property": "Bader charges", "method": {"name": "r²SCAN+U (U = 2.4 eV on Ni and 1.7 eV on Mn), with Bader's analysis of the density", "program": "our DFT code", "known_error": "In our tests on over 100 crystals, our DFT code's and VASP's mean charges of an element differed by 0.01 e in the median, and by about 0.3 e at most, in perchlorates, where our DFT code's match a calculation with all the electrons."}, "notes": ["Sites are numbered by element in the order of the structure's list, and are given only where an element's atoms differ by 0.05 e or more.", "A Bader charge is not an oxidation state: in a salt it's usually smaller, and in an alloy it also counts how the atoms share the space.", "Our own script averages the atoms' charges, and gives any maximum of the density on a bond between two like atoms of a non-metal or metalloid to those atoms.", "The values leave out spin–orbit coupling.", "The remaining notes are on the crystal's structure and ground state.", "In our tests on oxides, the gap in r²SCAN with a U missed measured ones by 0.5 eV on average, and was about as often too wide as too narrow.", "r²SCAN+U can choose the wrong magnetic order, or give one to a crystal that really has none."], "caution": "The crystal's structure or ground state is in some doubt; see the notes after the results.", "structure": {"cell": {"a": 10.116, "b": 5.692, "c": 9.077, "beta": 92.38}, "sites": [["Ni", "2a", 0, 0, 0], ["Ni", "4b", 0.0818, 0.2519, 0.4977], ["Mn", "2a", 0.3341, 0, 0.5019], ["Mn", "4b", 0.2536, 0.2517, 0.9991], ["Te", "2a", 0.502, 0, 0.7743], ["Te", "2a", 0.8384, 0, 0.2762], ["O", "2a", 0.0073, 0, 0.3786], ["O", "2a", 0.1701, 0, 0.5915], ["O", "2a", 0.1795, 0, 0.0947], ["O", "2a", 0.3407, 0, 0.8912], ["O", "2a", 0.4941, 0, 0.4026], ["O", "2a", 0.6434, 0, 0.6274], ["O", "2a", 0.6873, 0, 0.1233], ["O", "2a", 0.8225, 0, 0.8957], ["O", "4b", 0.0868, 0.2533, 0.8805], ["O", "4b", 0.2576, 0.2568, 0.3856], ["O", "4b", 0.4007, 0.27, 0.135], ["O", "4b", 0.4157, 0.2197, 0.6342]], "relaxed_in": "r²SCAN+U (U = 2.4 eV on Ni and 1.7 eV on Mn)", "starting_structure": "a calculated one from the Alexandria database"}, "values": {"mean_charges_e": {"Ni": 1.44, "Mn": 2.01, "Te": 3.39, "O": -1.07}, "charges_of_unlike_sites_e": {"Ni1": 1.36, "Ni2": 1.48, "O1": -1.12, "O2": -0.91, "O3": -1.03, "O4": -1.15, "O5": -0.91, "O6": -1.0, "O7": -1.05, "O8": -1.04, "O9": -1.17, "O10": -1.16, "O11": -1.08, "O12": -1.06}, "mean_basin_volumes_Å3": {"Ni": 8.0, "Mn": 6.7, "Te": 8.8, "O": 12.5}}, "ground_state": {"method": "r²SCAN+U", "program": "our DFT code", "energy_above_hull_meV_per_atom": 109, "magnetic_order": "ferrimagnetic", "kind_of_order_is_decided_in_this_method": false}, "notes_on_the_results": {"notes": ["The remaining notes are on the crystal's structure and ground state.", "The magnetic order is undecided, since the lowest states are too close to rank with confidence."]}, "run_times": {"this_property": ["Our DFT code, r²SCAN+U single point with Bader charges (24 atoms, 384 k-points, spin-polarised): 5.1 min on 16 vCPUs (AMD EPYC)."]}}